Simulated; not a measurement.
{"formula": "Pu3Br7F", "space_group": "Cm", "property": "band gap", "method": {"name": "HSE06, without phonons or spin–orbit coupling", "program": "dft", "known_error": "We have no test on such magnets, and in our tests on four magnetic dioxides of actinides HSE06 missed the measured gap by 0.3 eV on average."}, "notes": ["Whether the gap is direct is judged in the zone of the magnetic cell, which is twice as large as the crystal's primitive cell and folds its bands.", "HSE06 with spin–orbit coupling isn't set up here for magnets.", "Spin–orbit coupling, which is left out, splits a partly filled f shell, and may change this gap markedly.", "The remaining notes are on the crystal's structure and ground state.", "A partly filled 5f shell has several states in r²SCAN, and a calculation can end in one that is up to 0.1 eV per atom above the lowest, with another gap and another ranking of the magnetic orders. In our tests, r²SCAN's volumes for metals with moments on plutonium ran from 6% too small to 10% too large.", "The ground state's moments on plutonium are the spins alone, without the orbital moments that spin–orbit coupling brings. The real moments on plutonium, and their order, may be quite different, and in many such metals they vanish.", "Without a U, r²SCAN+rVV10 can turn an insulating oxide or halide with moments into a metal.", "r²SCAN+rVV10 can give a metal moments that are too large, or that the real one lacks, and can choose the wrong order."], "caution": "The crystal's structure or ground state is in some doubt; see the notes after the results.", "structure": {"cell": {"a": 12.538, "b": 8.308, "c": 9.51, "beta": 130.42}, "sites": [["Pu", "2a", 0, 0, 0], ["Pu", "4b", 0.246, 0.2411, 0.4804], ["Br", "2a", 0.2072, 0, 0.6606], ["Br", "2a", 0.7017, 0, 0.6556], ["Br", "2a", 0.7853, 0, 0.3156], ["Br", "4b", 0.0375, 0.2424, 0.8164], ["Br", "4b", 0.4494, 0.2495, 0.1623], ["F", "2a", 0.22, 0, 0.3156]], "relaxed_in": "r²SCAN+rVV10", "starting_structure": "a calculated one from the Alexandria database"}, "values": {"band_gap_eV": 0.18, "gap_type": "indirect, but nearly direct", "least_direct_gap_eV": 0.2, "band_gap_with_spin_orbit_eV": null}, "ground_state": {"method": "r²SCAN+rVV10", "program": "dft", "energy_above_hull_meV_per_atom": 116, "band_gap_eV": 0.0, "magnetic_order": "antiferromagnetic", "kind_of_order_is_decided_in_this_method": false}, "notes_on_the_results": {"notes": ["The remaining notes are on the crystal's structure and ground state.", "The magnetic order is undecided, since the lowest states are too close to rank with confidence.", "The ground state's Fermi level lies less than 0.1 eV above a gap of about 0.4 eV, with 2 electrons between them for every 22 atoms. Spin–orbit coupling, which is left out, splits the 5f bands of plutonium, and DFT can miss strong correlation in them, so the real states at the Fermi level may be quite different."]}, "run_times": {"this_property": ["HSE06 single point with band energies, 4 runs (22 atoms, 18 k-points, spin-polarised): from 36 min (bands at 5 k-points) to 2.2 h (bands at 7 k-points) on 32 vCPUs (Intel Xeon), summing to 4.4 h.", "PBEsol+U single point, 2 runs (22 atoms, 4 k-points, spin-polarised): 27 s to 1.7 min each on 4 vCPUs (Intel Xeon).", "PBEsol+U search for the lowest filling of the orbitals (22 atoms, 4 k-points, spin-polarised, light settings): 3.6 min on 4 vCPUs (Intel Xeon).", "Together these used 141 vCPU-hours."]}}